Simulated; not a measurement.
{"formula": "Mn3W(PO4)6", "space_group": "R3", "property": "refractive index and optical absorption", "method": {"name": "r²SCAN+U by independent particles, moved to HSE06's gap, without excitons, local fields, phonons or spin–orbit coupling", "program": "dft", "known_error": "We have no test on magnets, and in our tests on 54 other crystals with direct gaps over 1.2 eV, it missed the refractive index measured below the gap by 3% on average."}, "notes": ["In a magnet one shift for all transitions is crude, and those within an ion's own shell, which colour many such crystals, are missing. If p, d or f levels of W form a band edge, spin–orbit coupling mixes them, which can brighten a weak or forbidden transition, though not one that parity forbids.", "The onsets share the error of HSE06's gap. In our tests on 44 magnetic insulators of 3d metals, HSE06 missed the measured gap, mostly an edge of absorption, by 0.7 eV on average, and was usually too wide.", "Coordinates of k are in the reciprocal axes of the conventional cell.", "The remaining notes are on the crystal's structure and ground state.", "In our tests on oxides, the gap in r²SCAN with a U missed measured ones by 0.5 eV on average, and was about as often too wide as too narrow.", "r²SCAN+U can choose the wrong magnetic order, or give one to a crystal that really has none."], "structure": {"cell": {"a": 8.169, "c": 21.619}, "sites": [["Mn", "3a", 0, 0, 0], ["Mn", "3a", 0, 0, 0.2124], ["Mn", "3a", 0, 0, 0.5078], ["W", "3a", 0, 0, 0.7193], ["P", "9b", 0.0037, 0.291, 0.6057], ["P", "9b", 0.0099, 0.7302, 0.1107], ["O", "9b", 0.0125, 0.817, 0.0485], ["O", "9b", 0.0267, 0.1933, 0.947], ["O", "9b", 0.0845, 0.2202, 0.2617], ["O", "9b", 0.0854, 0.218, 0.556], ["O", "9b", 0.1468, 0.4766, 0.3342], ["O", "9b", 0.1527, 0.6815, 0.436], ["O", "9b", 0.1999, 0.7469, 0.8292], ["O", "9b", 0.2034, 0.7558, 0.1234]], "relaxed_in": "r²SCAN+U (U = 1.7 eV on Mn and 3 eV on W)", "starting_structure": "a calculated one from the Alexandria database"}, "values": {"refractive_index_at_long_wavelengths": 1.99, "electronic_permittivity": 3.95, "refractive_index_at_589_nm": 2.09, "refractive_index_at_589_nm_by_polarisation": {"across c": 2.1, "along c": 2.09}, "birefringence_at_long_wavelengths": 0.01, "birefringence_at_589_nm": 0.012, "abbe_number": 11, "onset_of_direct_absorption_at_1_per_μm_eV": 3.23, "onset_above_band_gap_eV": 0.02, "onset_of_direct_absorption_at_10_per_μm_eV": 3.32, "direct_absorption_at_589_nm_per_μm": 0, "efficiency_of_an_ideal_solar_cell_0.5_μm_thick_by_direct_absorption_percent": 2.6}, "ground_state": {"method": "r²SCAN+U", "program": "dft", "energy_above_hull_meV_per_atom": 10, "magnetic_order": "ferrimagnetic"}, "notes_on_the_results": {"notes": ["Every transition is moved up by 1.17 eV, which makes the least direct gap 3.23 eV, as in HSE06. That is also its band gap, to within 0.02 eV.", "The transition across r²SCAN+U's least direct gap, at a point near k = (0.32, −0.28, 0.48), is weak: its Kane energy 2|p|²/m is 0.14 eV, as a mean over polarisations (0.09 across c and 0.23 along c). The first transition at that point whose mean Kane energy is 1 eV or more lies 1.44 eV higher. But absorption is strong just above that gap, so the transition across the least direct gap doesn't describe the edge.", "Up to 10 eV, the mean ε₂, smoothed, has peaks of 4.9 at 5.0 eV and 1.1 at 9.0 eV."]}, "run_times": {"this_property": ["HSE06 single point with band energies (34 atoms, 16 k-points, bands at 4 k-points, spin-polarised): 1.8 min on 16 vCPUs (AMD EPYC).", "r²SCAN+U single point with independent-particle optics, 2 runs (34 atoms, 128 k-points, spin-polarised): 2.1 min (1 k-point for the optics, 67 empty bands) and 19 min (114 empty bands) on 16 vCPUs (AMD EPYC).", "Together these used 6.2 vCPU-hours."]}}